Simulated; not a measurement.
{"formula": "Tl2NiI2Cl2", "space_group": "Fmmm", "property": "orbital make-up of the electronic states", "method": {"name": "r²SCAN+U+rVV10 (U = 2.4 eV on Ni), with Löwdin's projections of the states", "program": "our DFT code", "known_error": "In our tests on eleven compounds of Cr to Ni, VASP's U, which acts on other orbitals than our DFT code's, gave the d states 1 to 9 points more of the valence edge, in one made the lowest empty state another band's, and moved the d states' centre up by up to 0.4 eV and the anion's p down by up to 0.6 in the five where those were compared, while another choice of orbitals often changes a share by 10 to 60% of itself."}, "notes": ["Our DFT code projects the states on free atoms' orbitals, made orthogonal by Löwdin's method, and our own script averages over energy, so counts and shares are approximate.", "A shell's centre is the mean energy of the middle 80% of its filled states, over all its element's atoms, and its marks are the means around their 10% and 90% points. Its count includes its share of the bonds, so a formally empty shell has one too.", "The U lowers the filled states of the shell that it acts on and raises the empty ones, so these figures depend on its size.", "The shares of the highest filled and the lowest empty state are means over any states that are degenerate with them. Those within 0.3 eV can differ, since a flatter band nearby can outweigh that state.", "The rest of the states lies in shells that aren't named, such as most elements' outer s, or in no orbital, as between the atoms. Most metals' empty p shells aren't projected on, so their neighbours' counts and shares take in part of that weight.", "These states are calculated without spin–orbit coupling, which would split I 5p and Tl 6p.", "The remaining notes are on the crystal's structure and ground state.", "In our tests on five chlorides and bromides, the gap in r²SCAN with a U was up to 1.5 eV too narrow.", "With spin–orbit coupling a gap in r²SCAN+U+rVV10 is usually too narrow, so it needn't be nearer the real one than the gap without.", "r²SCAN+U+rVV10 can choose the wrong magnetic order, or give one to a crystal that really has none."], "caution": "The crystal's structure or ground state is in some doubt; see the notes after the results.", "values": {"filled_shells": {"Tl 6s": {"electrons_per_atom": 2.0, "centre_eV": -3.91, "lower_mark_eV": -5.5, "upper_mark_eV": -0.9}, "Tl 6p": {"electrons_per_atom": 0.9, "centre_eV": null, "lower_mark_eV": null, "upper_mark_eV": -1.2}, "Ni 3d": {"electrons_per_atom": 8.3, "centre_eV": -4.64, "lower_mark_eV": -6.3, "upper_mark_eV": -2.7}, "I 5p": {"electrons_per_atom": 5.3, "centre_eV": -1.53, "lower_mark_eV": -3.7, "upper_mark_eV": -0.5}, "Cl 3p": {"electrons_per_atom": 5.5, "centre_eV": -3.14, "lower_mark_eV": -5.0, "upper_mark_eV": -1.3}}, "shares_within_0.3_eV_of_the_valence_band_top_percent": {"I 5p": 71, "Tl 6s": 23, "Cl 3p": 3, "Tl 6p": 2, "Ni 3d": 1, "the rest": 1}, "shares_within_0.3_eV_of_the_conduction_band_bottom_percent": {"Ni 3d": 90, "Tl 6p": 1, "I 5p": 1, "the rest": 7}, "shares_of_the_highest_filled_state_percent": {"I 5p": 68, "Tl 6s": 27, "Cl 3p": 2, "Ni 3d": 2}, "shares_of_the_lowest_empty_state_percent": {"Ni 3d": 89, "Tl 6p": 3, "the rest": 7}}, "structure": {"cell": {"a": 8.362, "b": 9.547, "c": 11.622}, "sites": [["Tl", "8f", 0.25, 0.25, 0.25], ["Ni", "4a", 0, 0, 0], ["I", "8h", 0, 0.2853, 0], ["Cl", "8i", 0, 0, 0.1964]], "relaxed_in": "r²SCAN+U+rVV10 (U = 2.4 eV on Ni)", "starting_structure": "a calculated one from the Alexandria database"}, "ground_state": {"method": "r²SCAN+U+rVV10", "program": "our DFT code", "energy_above_hull_meV_per_atom": 167, "magnetic_order": "antiferromagnetic"}, "notes_on_the_results": {"notes": ["Part of Tl 6p lies far down, among the s bands, which pull its lower mark down to −14.1 eV, and can pull its centre too, which comes out at −4.49 eV, so neither is given as a value.", "Energies are from the valence-band top, and states are counted down to −12 eV, or −17 for Tl 6s, Tl 6p, I 5p and Cl 3p. A shell may have gaps between its marks, so its centre is a mean and needn't be a level. Weight in a distant band can pull a mark far out, and the centre too.", "The remaining notes are on the crystal's structure and ground state.", "The electrons with a U may settle in several states, and this is the lowest that a search found in this cell."]}, "run_times": {"this_property": ["Our DFT code, r²SCAN+U+rVV10 single point with density of states (14 atoms, 48 k-points, 384-point k-mesh for the density of states, spin-polarised): 2.7 min on 16 vCPUs (Intel Xeon)."]}}